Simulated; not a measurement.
{"formula": "La2MgAu3Sn4", "space_group": "P-4m2", "property": "orbital make-up of the electronic states", "method": {"name": "r²SCAN, with Löwdin's projections of the states", "program": "our DFT code", "known_error": "In our tests on 61 crystals, our DFT code and VASP agreed within 0.05 eV on a centre and 1 point on a share nine times in ten, but another choice of orbitals often changes a share by 10 to 60% of itself, and typically moves a centre by 0.1 eV, or by 0.3 for an early metal's d and 0.7 for a metal's p."}, "notes": ["Our DFT code projects the states on free atoms' orbitals, made orthogonal by Löwdin's method, and our own script averages over energy, so counts and shares are approximate.", "A shell's centre is the mean energy of the middle 80% of its filled states, over all its element's atoms, and its marks are the means around their 10% and 90% points. Its count includes its share of the bonds, so a formally empty shell has one too.", "Energies are from the Fermi level, and states are counted down to −12 eV, or −17 for La 5d, Sn 5s and Sn 5p. A shell may have gaps between its marks, so its centre is a mean and needn't be a level. Weight in a distant band can pull a mark far out, and the centre too.", "Densities of states are of both spins, and are converged to about 5%, except beside narrow peaks and in dips. Those at the Fermi level are averaged over about 0.1 eV, so beside a steep edge they take in its tail.", "The rest of the states lies in shells that aren't named, such as most elements' outer s, or in no orbital, as between the atoms. Most metals' empty p shells aren't projected on, so their neighbours' counts and shares take in part of that weight.", "The d shell of La is wide enough to take in part of the neighbours' states, so its weight in the filled states and at the Fermi level can be too high.", "The f shell of La is empty in the free atom, so its count is mixed in from other states, and its weight in the filled states and at the Fermi level depends much on the projection.", "These states are calculated without spin–orbit coupling, which would split Au 5d and Sn 5p.", "The remaining notes are on the crystal's structure and ground state.", "r²SCAN puts grey tin, the reference for Sn, about 0.1 eV per atom too far below white tin, the metal (against the real difference in Mehl et al., arXiv:2010.07168). So a metal's formation energy can be about 0.1 eV too high for each Sn atom, as our fit to measured intermetallics also finds, with a wide scatter. That changes its energy above the hull only where elemental Sn is a competing phase."], "structure": {"cell": {"a": 4.553, "c": 11.907}, "sites": [["La", "2g", 0, 0.5, 0.2495], ["Mg", "1a", 0, 0, 0], ["Au", "1b", 0.5, 0.5, 0], ["Au", "2g", 0, 0.5, 0.6381], ["Sn", "1c", 0.5, 0.5, 0.5], ["Sn", "1d", 0, 0, 0.5], ["Sn", "2g", 0, 0.5, 0.8606]], "relaxed_in": "r²SCAN", "starting_structure": "a calculated one from the Alexandria database"}, "values": {"filled_shells": {"La 5d": {"electrons_per_atom": 2.1, "centre_eV": -2.46, "lower_mark_eV": -7.1, "upper_mark_eV": -0.4}, "La 4f": {"electrons_per_atom": 0.2, "centre_eV": -1.59, "lower_mark_eV": -5.2, "upper_mark_eV": -0.2}, "Au 5d": {"electrons_per_atom": 9.6, "centre_eV": -5.3, "lower_mark_eV": -6.2, "upper_mark_eV": -3.9}, "Sn 5s": {"electrons_per_atom": 1.5, "centre_eV": -7.73, "lower_mark_eV": -10.1, "upper_mark_eV": -2.6}, "Sn 5p": {"electrons_per_atom": 3.1, "centre_eV": -3.15, "lower_mark_eV": -6.6, "upper_mark_eV": -0.8}}, "states_at_the_fermi_level_per_eV_per_atom": 0.35, "mean_states_per_eV_per_atom_in_ranges_from_the_fermi_level": {"−1.5 to 0 eV": 0.4, "−0.3 to 0 eV": 0.3, "0 to 0.3 eV": 0.29, "0 to 1.5 eV": 1.06}, "shares_at_the_fermi_level_percent": {"La 5d": 36, "Sn 5p": 34, "Au 5d": 8, "Sn 5s": 7, "La 4f": 6, "the rest": 9}, "states_at_the_fermi_level_per_eV_per_atom_of_its_element": {"La 5d": 0.63, "La 4f": 0.1, "Au 5d": 0.098, "Sn 5s": 0.057, "Sn 5p": 0.29}}, "ground_state": {"method": "r²SCAN", "program": "our DFT code", "energy_above_hull_meV_per_atom": 55, "magnetic_order": "none"}, "notes_on_the_results": {"notes": ["Within 1.5 eV of the Fermi level the density of states, per eV and atom and averaged over about 0.1 eV, is highest (6.83) at the upper end of that range. Within 1.5 eV of the Fermi level it is lowest (0.13) at +0.35 eV."]}, "run_times": {"this_property": ["Our DFT code, r²SCAN single point with density of states (10 atoms, 192 k-points, 1,350-point k-mesh for the density of states): 40 s on 16 vCPUs (AMD EPYC)."]}}